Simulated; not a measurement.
{"formula": "GdBiV2O8", "space_group": "I-4m2", "property": "effective masses", "method": {"name": "r²SCAN without spin–orbit coupling or phonons, as the bare bands' conductivity masses, averaged over each edge's carriers at 300 K", "program": "The DFT code and BoltzTraP2 26.3.1", "known_error": "We have no test on magnets, whose masses depend strongly on the functional."}, "notes": ["A carrier's mass is the harmonic mean over directions.", "The distance to the next band is the least at one k-point, among the states within 0.1 eV of the edge.", "A density-of-states mass is that of one band with both spins which would hold as many carriers.", "Spin–orbit coupling on its heavy atoms can change the masses markedly.", "The moments are held in their order, which a real crystal may have lost at 300 K. Another order, even of nearly the same energy, can halve or double a heavy mass.", "Coordinates of k are in the reciprocal axes of the conventional cell.", "The remaining notes are on the crystal's structure and ground state.", "r²SCAN can choose the wrong magnetic order, or give one to a crystal that really has none."], "caution": "The crystal's structure or ground state is in some doubt; see the notes after the results.", "structure": {"cell": {"a": 7.261, "c": 6.39}, "sites": [["Gd", "2a", 0, 0, 0], ["Bi", "2c", 0, 0.5, 0.25], ["V", "2b", 0, 0, 0.5], ["V", "2d", 0, 0.5, 0.75], ["O", "8i", 0.1798, 0, 0.6726], ["O", "8i", 0.3168, 0, 0.0811]], "relaxed_in": "r²SCAN", "starting_structure": "a calculated one, made by putting other elements into a structure from the Materials Project or the Crystallography Open Database and relaxing it with the learned potential PET-OMat"}, "values": {"electron_mass_mₑ": 1.6, "electron_masses_by_direction_mₑ": {"in the ab plane": 1.8, "along c": 1.3}, "electron_density_of_states_mass_mₑ": 1.0, "effective_density_of_conduction_states_at_300_K_per_cm3": 2.5e+19, "conduction_bottom_at": "Γ", "distance_to_the_next_conduction_band_of_its_spin_eV": 0.56, "distance_to_the_conduction_bottom_of_the_other_spin_eV": 0.08, "hole_mass_mₑ": 1.6, "hole_masses_by_direction_mₑ": {"in the ab plane": 2.1, "along c": 1.0}, "hole_density_of_states_mass_mₑ": 2.2, "effective_density_of_valence_states_at_300_K_per_cm3": 8.2e+19, "valence_top_at": "zone-boundary point k = (0.5, 0.5, 0.5)", "distance_to_the_next_valence_band_of_its_spin_eV": 0.48, "distance_to_the_valence_top_of_the_other_spin_eV": 0.01}, "ground_state": {"method": "r²SCAN", "program": "dft", "energy_above_hull_meV_per_atom": 2, "magnetic_order": "ferromagnetic", "kind_of_order_is_decided_in_this_method": false}, "notes_on_the_results": {"notes": ["The remaining notes are on the crystal's structure and ground state.", "The magnetic order is undecided, since the lowest states are too close to rank with confidence.", "Without spin–orbit coupling, a wide gap in r²SCAN of an oxide of Bi is typically within about 10% of the measured edge of absorption."]}, "run_times": {"this_property": ["r²SCAN single point with band energies, 5 runs (12 atoms, 256 k-points, spin-polarised): from 13 s (bands at 40 k-points) to 41 s (bands at 202 k-points) on 16 vCPUs, summing to 2.1 min.", "BoltzTraP2, band interpolation and Boltzmann transport (12 atoms, 7 bands, 302 irreducible k-points): 8 s on 4 vCPUs (AMD EPYC).", "Together these used 34 vCPU-minutes."]}}